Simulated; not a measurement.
{"material": "CuAu(101) on Ta₂C(01−12) (anti-CdI₂ structure)", "family": "metal films on conducting carbides and nitrides", "design": {"metal": "CuAu(101)", "substrate": "Ta2C(01-12)"}, "interface": "CuAu(101) on Ta₂C(01−12) (anti-CdI₂ structure)", "metal_structure": "L1₀", "model": "A clean film on a clean face, at 0 K. It is strained to a common cell with at least six of its atoms to a layer, and never to a smaller one or a multiple of that, even where the two lattices match, so it usually meets the face at many different sites. The work of adhesion is the work to part them, or twice the metal's surface energy if that is less. The contact angle follows from it by the Young–Dupré equation.", "method": "r²SCAN+rVV10 with PAW at 450 eV, in the DFT code. The learned potential PET-MAD searched for the face's reconstruction and the film's placing, and DFT relaxed the lowest that it found, with the ceramic's lower half held and the film's outer layers rigid. There is no dipole correction. Each material's crystal and surface energy, and an insulator's band edges, were calculated once beforehand, and aren't among this design's timed runs.", "check_against_measurements": {"summary": "The work of adhesion was compared with published wetting, mostly read at second hand (Samsonov 1980, Xiao 1996, Nicholas 1998, Frage 2002, and others). Nearly all is of liquid drops, whose works were divided by 0.78, the median ratio of the liquids' measured tensions to the calculated surface energies. Only six pairs on these crystals were scored, too few for a verdict. Changes between Ag, Cu, Co and Ni on TiN were 0.89 J/m² off, against 1.68 for predicting none. The one change of substrate was 2.7 J/m² off, against a single doubtful angle for Co on ZrN, so the least change is supported only for a change of metal. On TiN and TiC, Ag, Cu, Co and Sn came out 0.5 to 1.2 J/m² too high. Pairs that reacted in the laboratory or were disputed were left out, though some are allowed here, such as Co on TiC. The angle was not scored, and the height is unchecked. Those six are all on the rock salt structure. Two that were found later, Cu on Mo₂C and Ag on Ti₂SnC, were missed by 0.1 and 0.2 J/m². The second was calculated to wet fully, so its value is just twice silver's surface energy. The other structures are unchecked, as are films of Sb, Bi and compounds.", "properties": {"work of adhesion": {"bar": "missed, with an error in a change of 1.30 J/m² where at most 0.45 was allowed, on 4 independent changes where 8 were needed", "least_change_taken_as_resolved": "1.5 J/m²"}}}, "warnings": ["The film is perfectly ordered, and none of its elements is let gather at a face. Its contact angle is only formal."], "caution": "Some of these results are doubtful; see the notes after them.", "work_of_adhesion_J_per_m2": 2.81, "work_to_part_J_per_m2": 3.4, "work_to_part_before_sides_relax_J_per_m2": 4.59, "work_to_part_by_PET_MAD_J_per_m2": 2.83, "given_back_as_sides_relax_J_per_m2": {"film": 0.99, "ceramic": 0.19}, "contact_angle_degrees": 0, "metal_surface_energy_J_per_m2": 1.41, "ceramic_surface_energy_mean_of_both_faces_J_per_m2": 3.46, "first_layer_above_highest_ceramic_atom_angstrom": 1.81, "first_layer_to_nearest_ceramic_atom": {"Au–Ta": {"least_angstrom": 2.71, "mean_angstrom": 2.77, "film_atoms": 7, "film_atoms_near_the_least": 7, "near_means_within_angstrom": 0.35}, "Au–C": {"least_angstrom": 2.48, "mean_angstrom": 3.31, "film_atoms": 7, "film_atoms_near_the_least": 1, "near_means_within_angstrom": 0.35}, "Cu–Ta": {"least_angstrom": 2.55, "mean_angstrom": 2.8, "film_atoms": 7, "film_atoms_near_the_least": 5, "near_means_within_angstrom": 0.35}, "Cu–C": {"least_angstrom": 2.09, "mean_angstrom": 3.03, "film_atoms": 7, "film_atoms_near_the_least": 3, "near_means_within_angstrom": 0.35}}, "in_the_top_angstrom_of_a_cell_of_the_bare_face": "2 Ta and 1 C", "area_angstrom2": 90.5, "film_principal_strains": [0.0158, -0.0135], "angle_as_laid_between_film_shortest_in_plane_bond_and_face_shortest_repeat_degrees": 35.2, "k_mesh": [3, 3, 1], "crystals": ["Ta₂C is indexed in P-3m1, with a = 3.103 Å, c = 4.933 Å, as DFT relaxed it. It started from the Crystallography Open Database's entry 8101059, which PET-MAD relaxed first.", "CuAu is indexed in P4/mmm, with a = 2.845 Å, c = 3.533 Å, as DFT relaxed it. It started from the Crystallography Open Database's entry 9004223, which PET-MAD relaxed first."], "structure_relaxed_by_PET_MAD": {"cell_angstrom": [[6.206, 7.295, 0.0], [-6.206, 7.295, 0.0], [0.0, 0.0, 27.61]], "elements": ["Ta", "Ta", "Ta", "Ta", "C", "C", "C", "C", "Ta", "Ta", "Ta", "Ta", "Ta", "Ta", "Ta", "Ta", "C", "C", "C", "C", "Ta", "Ta", "Ta", "Ta", "Ta", "Ta", "Ta", "Ta", "C", "C", "C", "C", "Ta", "Ta", "Ta", "Ta", "Ta", "Ta", "Ta", "Ta", "C", "C", "C", "C", "Ta", "Ta", "Ta", "Ta", "Ta", "Ta", "Ta", "Ta", "C", "C", "C", "C", "Ta", "Ta", "Ta", "Ta", "Cu", "Cu", "Cu", "Cu", "Cu", "Cu", "Cu", "Au", "Au", "Au", "Au", "Au", "Au", "Au", "Cu", "Cu", "Cu", "Cu", "Cu", "Cu", "Cu", "Au", "Au", "Au", "Au", "Au", "Au", "Au", "Cu", "Cu", "Cu", "Cu", "Cu", "Cu", "Cu", "Au", "Au", "Au", "Au", "Au", "Au", "Au", "Cu", "Cu", "Cu", "Cu", "Cu", "Cu", "Cu", "Au", "Au", "Au", "Au", "Au", "Au", "Au"], "positions_angstrom": [[-1.55, 12.717, 5.5], [1.553, 5.422, 5.5], [1.553, 12.717, 5.5], [-1.55, 5.422, 5.5], [3.104, 3.929, 5.597], [0.001, 3.929, 5.597], [0.001, 11.224, 5.597], [-3.102, 3.929, 5.597], [-1.55, 9.789, 6.101], [1.553, 2.494, 6.101], [1.553, 9.789, 6.101], [-1.55, 2.494, 6.101], [-3.102, 7.457, 7.158], [0.001, 0.162, 7.158], [0.001, 7.457, 7.158], [3.104, 7.457, 7.158], [4.655, 5.945, 7.527], [1.552, 5.945, 7.527], [-4.653, 5.945, 7.527], [-1.551, 5.945, 7.527], [3.104, 4.449, 7.847], [0.001, 4.449, 7.847], [0.001, 11.744, 7.847], [-3.102, 4.449, 7.847], [-1.551, 9.426, 8.99], [1.551, 2.131, 8.99], [1.551, 9.426, 8.99], [-1.551, 2.131, 8.99], [-3.103, 7.919, 9.308], [0.0, 0.624, 9.308], [-0.0, 7.919, 9.308], [3.103, 7.919, 9.308], [4.655, 6.412, 9.663], [1.551, 6.416, 9.65], [-4.656, 6.408, 9.652], [-1.551, 6.413, 9.656], [3.098, 4.131, 10.821], [-0.012, 4.138, 10.827], [-0.009, 11.408, 10.838], [-3.095, 4.122, 10.812], [-1.56, 9.921, 11.13], [1.543, 2.642, 11.135], [1.556, 9.922, 11.154], [-1.546, 2.632, 11.16], [-3.107, 8.406, 11.41], [0.007, 1.114, 11.431], [-0.006, 8.407, 11.422], [3.11, 8.407, 11.431], [4.659, 6.066, 12.798], [1.524, 6.108, 12.682], [-4.679, 6.06, 12.68], [-1.587, 6.149, 12.801], [3.09, 4.642, 13.009], [-0.023, 4.677, 13.006], [-0.024, 11.875, 13.08], [-3.098, 4.639, 12.955], [-1.592, 10.39, 13.219], [1.556, 3.192, 13.234], [1.573, 10.466, 13.247], [-1.526, 3.176, 13.273], [2.683, 15.359, 13.906], [-0.257, 11.634, 15.282], [-1.946, 21.918, 15.548], [-1.795, 16.717, 15.831], [-3.3, 12.512, 15.02], [-4.254, 17.141, 15.758], [0.147, 20.332, 15.116], [0.561, 17.791, 15.748], [-0.066, 15.427, 14.202], [3.379, 17.144, 15.588], [-2.362, 19.228, 15.537], [-3.141, 15.26, 14.214], [-4.668, 20.816, 15.465], [-6.093, 15.518, 14.23], [1.979, 17.434, 17.838], [0.187, 13.062, 17.654], [-1.661, 23.532, 17.704], [-1.01, 18.211, 17.734], [-1.48, 13.966, 15.933], [-3.588, 19.282, 17.74], [-5.693, 15.179, 16.782], [-0.343, 15.622, 17.677], [-2.093, 11.802, 17.46], [2.356, 14.757, 17.696], [-3.237, 15.536, 17.598], [1.473, 20.026, 17.452], [-5.75, 17.709, 17.677], [-1.257, 20.782, 17.728], [0.792, 14.749, 19.894], [-0.981, 10.581, 19.894], [-2.754, 21.002, 19.894], [-1.867, 15.792, 19.894], [2.565, 18.918, 19.894], [-4.527, 16.834, 19.894], [-0.094, 19.96, 19.894], [0.349, 17.355, 19.894], [-1.424, 13.186, 19.894], [3.008, 16.312, 19.894], [-2.311, 18.397, 19.894], [-4.084, 14.228, 19.894], [-4.97, 19.439, 19.894], [-0.538, 22.565, 19.894], [1.49, 16.389, 22.11], [-0.283, 12.221, 22.11], [-2.056, 22.642, 22.11], [-1.17, 17.432, 22.11], [-2.943, 13.263, 22.11], [-3.829, 18.474, 22.11], [0.603, 21.6, 22.11], [-0.726, 14.826, 22.11], [3.706, 17.952, 22.11], [1.933, 13.784, 22.11], [-3.386, 15.868, 22.11], [1.046, 18.995, 22.11], [-6.046, 16.91, 22.11], [-1.613, 20.037, 22.11]]}, "structure_relaxed_by_DFT": {"cell_angstrom": [[6.206, 7.295, 0.0], [-6.206, 7.295, 0.0], [0.0, 0.0, 27.61]], "elements": ["Ta", "Ta", "Ta", "Ta", "C", "C", "C", "C", "Ta", "Ta", "Ta", "Ta", "Ta", "Ta", "Ta", "Ta", "C", "C", "C", "C", "Ta", "Ta", "Ta", "Ta", "Ta", "Ta", "Ta", "Ta", "C", "C", "C", "C", "Ta", "Ta", "Ta", "Ta", "Ta", "Ta", "Ta", "Ta", "C", "C", "C", "C", "Ta", "Ta", "Ta", "Ta", "Ta", "Ta", "Ta", "Ta", "C", "C", "C", "C", "Ta", "Ta", "Ta", "Ta", "Cu", "Cu", "Cu", "Cu", "Cu", "Cu", "Cu", "Au", "Au", "Au", "Au", "Au", "Au", "Au", "Cu", "Cu", "Cu", "Cu", "Cu", "Cu", "Cu", "Au", "Au", "Au", "Au", "Au", "Au", "Au", "Cu", "Cu", "Cu", "Cu", "Cu", "Cu", "Cu", "Au", "Au", "Au", "Au", "Au", "Au", "Au", "Cu", "Cu", "Cu", "Cu", "Cu", "Cu", "Cu", "Au", "Au", "Au", "Au", "Au", "Au", "Au"], "positions_angstrom": [[-1.55, 12.717, 5.5], [1.553, 5.422, 5.5], [1.553, 12.717, 5.5], [-1.55, 5.422, 5.5], [3.104, 3.929, 5.597], [0.001, 3.929, 5.597], [0.001, 11.224, 5.597], [-3.102, 3.929, 5.597], [-1.55, 9.789, 6.101], [1.553, 2.494, 6.101], [1.553, 9.789, 6.101], [-1.55, 2.494, 6.101], [-3.102, 7.457, 7.158], [0.001, 0.162, 7.158], [0.001, 7.457, 7.158], [3.104, 7.457, 7.158], [4.655, 5.945, 7.527], [1.552, 5.945, 7.527], [-4.653, 5.945, 7.527], [-1.551, 5.945, 7.527], [3.104, 4.449, 7.847], [0.001, 4.449, 7.847], [0.001, 11.744, 7.847], [-3.102, 4.449, 7.847], [-1.551, 9.426, 8.99], [1.551, 2.131, 8.99], [1.551, 9.426, 8.99], [-1.551, 2.131, 8.99], [-3.103, 7.919, 9.308], [0.0, 0.624, 9.308], [0.0, 7.919, 9.308], [3.103, 7.919, 9.308], [4.658, 6.409, 9.636], [1.551, 6.416, 9.62], [-4.654, 6.406, 9.616], [-1.551, 6.407, 9.625], [3.108, 4.126, 10.783], [-0.007, 4.128, 10.793], [-0.004, 11.396, 10.81], [-3.089, 4.118, 10.787], [-1.557, 9.911, 11.1], [1.549, 2.635, 11.1], [1.564, 9.907, 11.129], [-1.545, 2.617, 11.126], [-3.105, 8.398, 11.386], [0.018, 1.107, 11.408], [-0.008, 8.401, 11.407], [3.117, 8.403, 11.417], [4.676, 6.038, 12.759], [1.54, 6.097, 12.628], [-4.679, 6.037, 12.624], [-1.579, 6.148, 12.736], [3.102, 4.614, 12.966], [-0.008, 4.67, 12.984], [-0.013, 11.836, 13.07], [-3.086, 4.628, 12.95], [-1.588, 10.351, 13.195], [1.572, 3.162, 13.195], [1.59, 10.435, 13.229], [-1.503, 3.156, 13.224], [2.652, 15.307, 13.87], [-0.24, 11.538, 15.237], [-1.923, 21.886, 15.43], [-1.849, 16.753, 15.752], [-3.333, 12.445, 14.974], [-4.252, 17.04, 15.737], [0.06, 20.207, 14.992], [0.523, 17.748, 15.696], [-0.078, 15.447, 14.151], [3.326, 17.101, 15.517], [-2.53, 19.222, 15.368], [-3.123, 15.181, 14.179], [-4.761, 20.791, 15.408], [-6.026, 15.471, 14.219], [1.959, 17.456, 17.738], [0.151, 13.077, 17.595], [-1.663, 23.531, 17.586], [-1.086, 18.217, 17.602], [-1.382, 13.816, 15.747], [-3.639, 19.314, 17.608], [-5.71, 15.175, 16.784], [-0.361, 15.627, 17.535], [-2.115, 11.77, 17.35], [2.346, 14.806, 17.545], [-3.151, 15.123, 17.303], [1.418, 20.001, 17.306], [-5.773, 17.711, 17.575], [-1.312, 20.755, 17.596], [0.745, 14.732, 19.742], [-1.028, 10.564, 19.742], [-2.801, 20.985, 19.742], [-1.915, 15.774, 19.742], [2.518, 18.9, 19.742], [-4.574, 16.816, 19.742], [-0.142, 19.942, 19.742], [0.302, 17.337, 19.742], [-1.472, 13.169, 19.742], [2.961, 16.295, 19.742], [-2.358, 18.379, 19.742], [-4.131, 14.211, 19.742], [-5.018, 19.422, 19.742], [-0.585, 22.548, 19.742], [1.442, 16.372, 21.958], [-0.331, 12.204, 21.958], [-2.104, 22.625, 21.958], [-1.217, 17.414, 21.958], [-2.99, 13.246, 21.958], [-3.877, 18.456, 21.958], [0.556, 21.582, 21.958], [-0.774, 14.809, 21.958], [3.659, 17.935, 21.958], [1.886, 13.767, 21.958], [-3.434, 15.851, 21.958], [0.999, 18.977, 21.958], [-6.093, 16.893, 21.958], [-1.66, 20.019, 21.958]]}, "work_of_adhesion_is_capped": "The calculated work to part is larger than the metal's own work of cohesion, so the work of adhesion is the latter. The work to part is the interface's, and a margin of under about 0.1 J/m² doesn't settle which would break first.", "notes_on_the_results": {"warnings": ["The first layer's atoms have moved sideways against one another by 0.8 Å in rms, so that layer has turned or rearranged under the rest of the film, and the results are for that structure. In PET-MAD this placing takes 2.83 J/m² to part, against a median of 2.79 for all 16.", "The first layer has been pulled out of shape. For 1 of its 7 Cu, the nearest atom of the film's other layers is 3.72 Å away, against 2.67 Å as it was laid. Parting the film just behind that layer wasn't calculated.", "In every placing that PET-MAD tried, some atom left its layer, so this interface is not abrupt."]}, "run_times": ["search of a film's placings with PET-MAD (116 atoms): 134 s on 16 vCPUs (AMD EPYC).", "r²SCAN+rVV10 relaxation of a slab, 6 runs (56 to 116 atoms): 40 to 1,167 s each on 16 vCPUs (AMD EPYC, Intel Xeon)."]}